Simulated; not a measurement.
{"formula": "SnO2", "space_group": "Pa-3", "property": "point defect", "of": {"defect": "O vacancy"}, "method": {"name": "HSE06 supercell at one k-point, with the atoms held where r²SCAN left them after a search in PBEsol, and corrected for its size", "program": "VASP 6.6.1, with our DFT code for the band gap and the permittivities, and pydefect 0.10.1 for the correction", "known_error": "Seven anion vacancies' levels were 0.5 eV from measured ones on average."}, "notes": ["Charges from +2 to 0 were calculated, in a supercell of 96 atoms whose images lie 10.2 Å apart. There, at one mean-value k-point, away from Γ, VASP relaxed six defect structures with PBEsol, and then, with r²SCAN, the best at each charge that the defect held. A relaxation stops, often at its first step in the second functional, once it is predicted to gain under 4 meV more in the first or 8 meV in the second, and that gain is counted. One that runs out of steps may have up to 50 meV left. The size correction (after Kumagai and Oba) uses a static permittivity of 21.", "The remaining notes are on the crystal's structure and ground state.", "The gap of an oxide of Zn, Cd, In or tetravalent Sn in r²SCAN is often half the real one."], "caution": "Some of these results are doubtful; see the notes after them.", "values": {"host_band_gap_eV": 2.57, "stable_charges": [2, 1, 0], "further_charges_may_be_stable": true, "transition_levels": [{"charges": "+2/+1", "above_valence_band_eV": 2.54, "below_conduction_band_eV": 0.02, "kind": "shallow donor"}, {"charges": "+1/0", "above_valence_band_eV": 2.57, "below_conduction_band_eV": 0.0, "kind": "shallow donor"}]}, "structure": {"cell": {"a": 5.101}, "sites": [["Sn", "4a", 0, 0, 0], ["O", "8c", 0.3397, 0.3397, 0.3397]], "relaxed_in": "r²SCAN", "starting_structure": "a calculated one from the Materials Project"}, "ground_state": {"method": "r²SCAN", "program": "our DFT code", "energy_above_hull_meV_per_atom": 99, "magnetic_order": "none"}, "notes_on_the_results": {"notes": ["VASP then ran HSE06 on two of the defect's structures and on the perfect cell, with the atoms held. Those are the states that were stable in r²SCAN or might become so, and the hybrid hasn't tested any other charge. The valence-band top is the perfect cell's highest level, moved by r²SCAN's step from its k-point to the true top, and the gap of 2.6 eV is HSE06's by our DFT code. These values leave out spin–orbit coupling, which hardly changes the ground state's gap.", "As the Fermi level rises through the gap, the defect's charge goes from +2 to +1, then 0. (+2/+1) is shallow: no deeper state of its electron was found, and a hydrogen-like model with a calculated band mass of 0.18 free-electron masses binds it by roughly 0.023 eV. (+1/0) is shallow: no deeper state of its electron was found, and a hydrogen-like model with a calculated band mass of 0.18 free-electron masses binds it by under 0.01 eV. No negative state was found to be stable in the gap.", "Counting from the valence-band top, the study from r²SCAN's energies, in the same gap, has (+2/+1) shallow, about 0.023 eV from the conduction-band bottom by a hydrogen-like model; (+1/0) shallow, under 0.01 eV from the conduction-band bottom by a hydrogen-like model.", "At a charge of +2, its 3 nearest Sn (at first 2.08 Å away) move about 0.2 Å outwards.", "No run was made at a negative charge, since the search stops where PBEsol shows no level of the defect's own for more electrons, so such a state isn't ruled out.", "A shallow level's depth isn't the hybrid's own, since the model takes its mass and permittivity from the study in r²SCAN. HSE06 often makes so wide a gap too narrow, by a few tenths of an eV or, in the widest, by over 2 eV, so levels may lie further from one edge or both than is given, and one just inside the true gap may be missed.", "The remaining notes are on the crystal's structure and ground state.", "The crystal lies 99 meV per atom above another structure of this formula, one from the Materials Project in space group P4_2/mnm."]}, "run_times": {"this_property": ["Our DFT code, r²SCAN single point (12 atoms, 5×5×5 k-mesh): 7 s on 4 vCPUs (Intel Xeon).", "Our DFT code, HSE06 single point with band energies (12 atoms, 5×5×5 k-mesh, bands at 1 k-point): 22 s on 16 vCPUs (Intel Xeon).", "Our DFT code, r²SCAN single point with band energies (12 atoms, 128 k-points, bands at 4 k-points): 6 s on 4 vCPUs (Intel Xeon).", "Our DFT code, r²SCAN DFPT Γ-point phonons, permittivity and Born charges with their ground state (12 atoms, 108 k-points, further k-points of its own for the field's response): 27 s on 16 vCPUs (AMD EPYC).", "pydefect, finite-size charge corrections, 6 runs: 2 to 3 s each on 4 vCPUs, summing to 14 s.", "Its runs, timed or not, include those on the perfect crystal, and the semilocal search for the defect's structures."]}}